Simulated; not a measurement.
{"fragment": "IrCl2", "formula": "IrCl2", "face": "IrAl(110)", "about": "Part of a network of reactions for the thermal atomic layer deposition of IrAl on itself. The slab was cut from the crystal at rev-vdW-DF2's lattice (a = 3.006 Å), and is 6.5 Å thick, with its lowest 50% of atoms held and Al and Ir outermost. In rev-vdW-DF2 it had the lowest surface energy, by only 1 to 3%, of 8 endings of 5 low-index faces that aren't polar, each in its smallest cell, at chemical potentials midway between those of the film's equilibria with its two neighbouring solids. In rev-vdW-DF2's tests of this slab with Cl, CO and an adatom, a finer k-mesh than the energies' moved an energy of adsorption by up to 0.04 eV (2.2%), a wider cell (where the site was the same) by 0.02 eV (1.0%), and more held layers by 0.08 eV (4.1%), where the percentages are of those energies' mean size.", "method": "Plane-wave PAW DFT. rev-vdW-DF2 made the structures and vibrations, from starts that learned potentials proposed, and r²SCAN+rVV10, optB88-vdW and RPBE are single points on those structures. optB88-vdW is close kin to rev-vdW-DF2, so their agreement shows little, and RPBE has no dispersion, so it binds large fragments too weakly. A star marks what is adsorbed. Each fragment is alone in its cell on a clean face, where a film that grows is crowded and rough. Energies are electronic, with no zero-point energy unless they say so. The slab is Al32Ir32, with its lowest 32 atoms held, in a cell of 1.02 nm² by 22.5 Å, with a dipole correction. Its k-mesh is 2×2 shifted for structures and 3×3 for energies, which are extrapolated from a Gaussian smearing of 0.2 eV. Each energy had a search for lower electronic states. rev-vdW-DF2's also tested for a magnet, and the other methods have spin only where it found one. Free molecules and solids were relaxed in rev-vdW-DF2 too, in cells and meshes of their own, and each method has one cutoff for them and the slab. Atoms count as bonded within 1.22 times the sum of their covalent radii plus 0.1 Å, and hollows of different stacking aren't told apart. Wavenumbers are with the slab held still, so by the reduced mass the stretch of a bond to one of its atoms is too low, by up to about half where that atom is much the lighter.", "search": "The learned potential PET-MAD relaxed 112 starts, which were made by docking it at random sites. It then tried 64 changes to the lowest. Another learned potential relaxed 144 more starts. DFT relaxed 3 of the proposed structures.", "known_errors": ["Against 9 binding energies of H, O and small molecules on Ru, Rh and Ir, derived from measurements, the mean absolute error was 0.33 eV (29% of the mean size) in rev-vdW-DF2, 0.49 (43%) in r²SCAN+rVV10, 0.33 (29%) in optB88-vdW and 0.29 (25%) in RPBE. In rev-vdW-DF2, all of them were too strong. RPBE's error is mostly that of NH₃ and two alkanes, which it binds too weakly or not at all. In rev-vdW-DF2, 7 differences between them of over 0.2 eV (0.61 on average) were 25% off, and 100% had the right sign. So rev-vdW-DF2 missed our pass mark (0.2 eV and 25%, with differences under 50% off and 85% right in sign). Trends between faces are barely tested. No measured case had a halogen, a precursor or a large ligand, or was on Mo or a compound.", "In all 26 whole reactions that were checked against tabulated enthalpies (of metal halides, carbonyls and RuO₄), all four methods put the way from the gaseous precursor to the film too far uphill, by a mean 1.6 to 1.9 eV a molecule (47% to 57% of the mean size). Their spread doesn't show this error, and how it's shared among the steps is unknown.", "A random 75 early fragments were searched again, about three times as hard and from another seed. In rev-vdW-DF2 that found a state over 0.1 eV lower (3% of a mean formation energy) in 6 of them, by at most 0.8 eV. The larger ones among them had had about 50 to 65 starts on PET-MAD, where later ones have 112."], "first_starts_that_became_something_else_on_PET-MAD": {"IrCl* + Cl*": 17, "Ir* + 2 Cl*": 2}, "formation_energy_eV": {"reaction": "Ir(solid) + 2 HCl(g) → IrCl2* + H2(g)", "rev-vdW-DF2": -0.91, "r²SCAN+rVV10": -1.11, "optB88-vdW": -1.05, "RPBE": -0.2, "range": "0.91 eV, 111% of their mean size (0.20 eV without RPBE)", "signs": "agree"}, "in_rev-vdW-DF2": {"bonded": "Ir to 2 Al and 2 Ir; Cl to 1 Ir (×2)", "bonds_to_the_slab_Å": {"Ir1–Al(s)": [2.38, 2.38], "Ir1–Ir(s)": [2.81, 2.81], "Cl2–Ir(s)": [2.5], "Cl3–Ir(s)": [2.5]}, "own_bonds_Å": {"Ir1–Cl2": 2.29, "Ir1–Cl3": 2.29}, "bader_charge_e": -1.42, "bader_charges_e": {"Ir1": -0.67, "Cl2": -0.38, "Cl3": -0.38}, "work_function_eV": {"clean": 5.22, "with_it": 5.32}, "d_band_centre_of_the_bonded_atoms_when_clean_eV": -1.69, "largest_move_of_a_slab_atom_Å": 0.18, "wavenumbers_cm-1": "79 84 87 127 135 168 181 296 320", "poses_and_their_eV_above_it_on_the_structures_mesh": [["Ir to 2 Al and 2 Ir; Cl to 1 Ir (×2)", 0.0], ["Ir to 2 Al and 2 Ir; Cl to 1 Al and 1 Ir (×2)", 0.54]], "structure_Å": "Ir1 0.00 0.00 1.65; Cl2 -1.79 1.26 2.34; Cl3 1.79 -1.26 2.34; Al(s) 0.97 1.37 -0.05; Al(s) -0.97 -1.37 -0.05; Ir(s) -1.76 1.24 -0.16; Ir(s) 1.76 -1.25 -0.16"}, "run_times": ["a search for a fragment's poses with the learned potential PET-MAD (67 atoms): 189 s on 16 vCPUs (AMD EPYC).", "relaxations with a learned potential, and not DFT (67 atoms): 14 s on one shared H100.", "rev-vdW-DF2 relaxation of a slab, 4 runs (64 to 67 atoms): 18 to 113 s each on 16 vCPUs (AMD EPYC, Intel Xeon).", "rev-vdW-DF2 single point on a slab, with a search for lower electronic states, 3 runs (64 to 67 atoms): 18 to 173 s each on 16 vCPUs (AMD EPYC).", "r²SCAN+rVV10 single point on a slab, with a search for lower electronic states, 2 runs (64 to 67 atoms): 67 to 432 s each on 16 vCPUs (AMD EPYC, Intel Xeon).", "optB88-vdW single point on a slab, with a search for lower electronic states, 2 runs (64 to 67 atoms): 24 to 29 s each on 16 vCPUs (AMD EPYC).", "RPBE single point on a slab, with a search for lower electronic states, 2 runs (64 to 67 atoms): 18 to 20 s each on 16 vCPUs (AMD EPYC).", "rev-vdW-DF2 force constants of an adsorbate by finite differences in the DFT code (67 atoms): 186 s on 16 vCPUs (AMD EPYC)."]}